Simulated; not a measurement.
{"formula": "La2Y9Sc", "space_group": "P4/mmm", "property": "magnetic ground state among collinear orders", "method": {"name": "r²SCAN", "program": "dft", "known_error": "On metals with no moment on V to Ni or in an f shell in our tests, it told rightly whether a magnet has a net moment or is an antiferromagnet in 4 of 7, gave moments to 7 of 18 that have no magnetic order, and made weak magnets' moments several times too large. Its competing phases and elements may have used any of our builds. Put on one zero, their energies agreed within 0.13 meV per atom in nine of ten, but about one magnetic run in fifty ended in another state."}, "notes": ["The moments are spins alone, and a site's is that within a sphere whose radius is about 0.4 of its atom's shortest bond.", "r²SCAN can give a metal moments that are too large, or that the real one lacks, and can choose the wrong order."], "caution": "Some of these results are doubtful; see the notes after them.", "structure": {"cell": {"a": 5.087, "c": 15.604}, "sites": [["La", "2g", 0, 0, 0.3303], ["Y", "1c", 0.5, 0.5, 0], ["Y", "2e", 0, 0.5, 0.5], ["Y", "2h", 0.5, 0.5, 0.328], ["Y", "4i", 0, 0.5, 0.1599], ["Sc", "1a", 0, 0, 0]], "relaxed_in": "r²SCAN", "starting_structure": "a calculated one from the Alexandria database"}, "values": {"magnetic_order": "antiferromagnetic", "kind_of_order_is_decided_in_this_method": true, "net_moment_μB_per_formula_unit": 0.0, "site_moments_μB": {"Sc": [0.87, -0.87]}, "list_of_orders": [{"order": "the ground state's order (spins opposed in all of the Sc–Sc pairs at 5.09 Å)", "energy_meV_per_magnetic_atom": -337}, {"order": "parallel spins (0.5 μB on Y)", "energy_meV_per_magnetic_atom": 0}, {"order": "another order (0.5 μB on only 1/3 of the Y)", "energy_meV_per_magnetic_atom": 2.1}]}, "ground_state": {"method": "r²SCAN", "program": "dft", "energy_above_hull_meV_per_atom": 50}, "notes_on_the_results": {"notes": ["By their coarse meshes of k-points, the list's energies can be several meV off.", "Spins are opposed in all of the Sc–Sc pairs at 5.09 Å and in none at 7.19 Å. The spins form alternating (110) layers, 3.6 Å apart.", "This is the lowest state found from 18 collinear starts. The list's distances and energies, per Sc, are from rougher runs with fewer k-points, on one structure close to the final one. With the two compared states relaxed and with the full k-points, this state lies 211 meV per Sc below parallel spins."]}}